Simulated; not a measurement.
{"formula": "Ca3Au6Zn5", "space_group": "Pmmn", "property": "orbital make-up of the electronic states", "method": {"name": "r²SCAN, with Löwdin's projections of the states", "program": "our DFT code", "known_error": "In our tests on 61 crystals, our DFT code and VASP agreed within 0.05 eV on a centre and 1 point on a share nine times in ten, but another choice of orbitals often changes a share by 10 to 60% of itself, and typically moves a centre by 0.1 eV, or by 0.3 for an early metal's d and 0.7 for a metal's p."}, "notes": ["Our DFT code projects the states on free atoms' orbitals, made orthogonal by Löwdin's method, and our own script averages over energy, so counts and shares are approximate.", "A shell's centre is the mean energy of the middle 80% of its filled states, over all its element's atoms, and its marks are the means around their 10% and 90% points. Its count includes its share of the bonds, so a formally empty shell has one too.", "In our tests against measurement (in arXiv:1505.05245 and arXiv:2007.11150), r²SCAN put the d states of Zn and Cd 1.6 to 3.2 eV too high.", "Energies are from the Fermi level, and states are counted down to −12 eV, or −17 for Zn 3d. A shell may have gaps between its marks, so its centre is a mean and needn't be a level. Weight in a distant band can pull a mark far out, and the centre too.", "Densities of states are of both spins, and are converged to about 5%, except beside narrow peaks and in dips. Those at the Fermi level are averaged over about 0.1 eV, so beside a steep edge they take in its tail.", "The empty d shell of Ca is projected on for the shares, and not for the counts.", "The d shell of Ca is wide enough to take in part of the neighbours' states, so its weight at the Fermi level can be too high.", "These states are calculated without spin–orbit coupling, which would split Au 5d."], "caution": "Some of these results are doubtful; see the notes after them.", "values": {"filled_shells": {"Au 5d": {"electrons_per_atom": 9.8, "centre_eV": -4.82, "lower_mark_eV": -6.4, "upper_mark_eV": -3.6}, "Zn 3d": {"electrons_per_atom": 10.0, "centre_eV": -7.56, "lower_mark_eV": -7.8, "upper_mark_eV": -6.8}}, "states_at_the_fermi_level_per_eV_per_atom": 0.38, "mean_states_per_eV_per_atom_in_ranges_from_the_fermi_level": {"−1.5 to 0 eV": 0.31, "−0.3 to 0 eV": 0.37, "0 to 0.3 eV": 0.38, "0 to 1.5 eV": 0.38}, "shares_at_the_fermi_level_percent": {"Ca 3d": 25, "Au 5d": 6, "the rest": 68}, "states_at_the_fermi_level_per_eV_per_atom_of_its_element": {"Ca 3d": 0.44, "Au 5d": 0.057, "Zn 3d": 0.005}}, "structure": {"origin_choice": 2, "cell": {"a": 4.454, "b": 13.365, "c": 9.098}, "sites": [["Ca", "2a", 0.25, 0.25, 0.2451], ["Ca", "4e", 0.25, 0.551, 0.2492], ["Au", "2b", 0.25, 0.75, 0.0529], ["Au", "2b", 0.25, 0.75, 0.4295], ["Au", "4e", 0.25, 0.1163, 0.9669], ["Au", "4e", 0.25, 0.5788, 0.6162], ["Zn", "2a", 0.25, 0.25, 0.7474], ["Zn", "4e", 0.25, 0.1179, 0.5327], ["Zn", "4e", 0.25, 0.578, 0.898]], "relaxed_in": "r²SCAN", "starting_structure": "a calculated one from the Alexandria database"}, "ground_state": {"method": "r²SCAN", "program": "our DFT code", "energy_above_hull_meV_per_atom": 18, "magnetic_order": "none"}, "notes_on_the_results": {"notes": ["Within 1.5 eV of the Fermi level the density of states, per eV and atom and averaged over about 0.1 eV, is highest (0.43) at +1.20 eV. Within 1.5 eV of the Fermi level it is lowest (0.26) at −1.10 eV.", "The rest of the states lies in shells that aren't named, such as most elements' outer s, or in no orbital, as between the atoms. At the Fermi level it is so large that the named shells are a poor description. Most metals' empty p shells aren't projected on, so their neighbours' counts and shares take in part of that weight."]}, "run_times": {"this_property": ["Our DFT code, r²SCAN single point with density of states, 2 runs (28 atoms, 96 k-points, 600-point k-mesh for the density of states): 2.4 to 4.3 min each on 16 vCPUs (Intel Xeon).", "Of these, the runs added for the analysis of the shells (methods run: r²SCAN) used 38 vCPU-minutes.", "Of these, the runs added for the analysis of the Fermi level (methods run: r²SCAN) used 70 vCPU-minutes.", "A calculation may also rest on runs that weren't added for it."]}}